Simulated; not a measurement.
{"formula": "SrAg4In4", "space_group": "I4/m", "property": "Bader charges", "method": {"name": "r²SCAN, with Bader's analysis of the density", "program": "our DFT code", "known_error": "In our tests on over 100 crystals, our DFT code's and VASP's mean charges of an element differed by 0.01 e in the median, and by about 0.3 e at most, in perchlorates, where our DFT code's match a calculation with all the electrons."}, "notes": ["A Bader charge is not an oxidation state: in a salt it's usually smaller, and in an alloy it also counts how the atoms share the space.", "Our own script averages the atoms' charges, and gives any maximum of the density on a bond between two like atoms of a non-metal or metalloid to those atoms.", "Electrons between the atoms, as in an electride, count as an atom's unless the density has a maximum there."], "values": {"mean_charges_e": {"Sr": 1.4, "Ag": -0.45, "In": 0.1}, "mean_basin_volumes_Å3": {"Sr": 19.7, "Ag": 24.2, "In": 24.8}}, "structure": {"cell": {"a": 9.331, "c": 4.952}, "sites": [["Sr", "2a", 0, 0, 0], ["Ag", "8h", 0.2973, 0.3956, 0], ["In", "8h", 0.1037, 0.6311, 0]], "relaxed_in": "r²SCAN", "starting_structure": "a calculated one from the Alexandria database"}, "ground_state": {"method": "r²SCAN", "program": "our DFT code", "energy_above_hull_meV_per_atom": 123, "magnetic_order": "none"}, "run_times": {"this_property": ["Our DFT code, r²SCAN single point with Bader charges (9 atoms, 500 k-points): 42 s on 4 vCPUs (Intel Xeon)."]}}